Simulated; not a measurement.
{"formula": "GdTaO4", "space_group": "C2/c", "property": "magnetic ordering temperature, exchange couplings and magnons", "method": {"name": "r²SCAN fit to collinear orders' energies, with a classical Monte Carlo", "program": "The DFT code and UppASD 6.0.2", "known_error": "Our tests had too few crystals with such spins to give its error."}, "notes": ["The couplings are from the energies of collinear orders, with the relaxed crystal held. 16 runs were made, in cells of up to 24 atoms. The k-meshes have 30 to 60 points.", "The magnons are from linear spin-wave theory without anisotropy.", "The Curie–Weiss temperature is much rougher than an ordering temperature, and can have the wrong sign where couplings compete.", "A coupling's neighbours are the number of such pairs that an atom of its first site has, on average.", "With the same couplings, quantum spins S would have mean-field and Curie–Weiss temperatures (S + 1)/S times as large as these classical ones.", "The model leaves out the spins' dipolar energy, which matters where they order at a few kelvin.", "The values leave out spin–orbit coupling.", "The remaining notes are on the crystal's structure and ground state.", "In a wide-gap oxide of Ti, V, Nb, Ta, Mo or W, the gap in r²SCAN is typically 0 to 15% below the measured edge of absorption, by our tests.", "r²SCAN can choose the wrong magnetic order, or give one to a crystal that really has none."], "values": {"neel_temperature_K": 2.2, "mean_field_temperature_K": 3.8, "curie_weiss_temperature_K": -4.1, "model_keeps_the_order": true, "magnon_bandwidth_meV": 0.27, "fastest_magnon_speed_km_per_s": 0.11, "slowest_magnon_speed_km_per_s": 0.07, "mean_spins_with_what_they_induce_μB": {"Gd": 7.0}, "chief_couplings": [{"pair": "Gd–Gd", "distance_Å": 3.77, "neighbours": 2, "spins": "opposed", "J_meV": -0.34}, {"pair": "Gd–Gd", "distance_Å": 3.87, "neighbours": 2, "spins": "opposed", "J_meV": -0.17}, {"pair": "Gd–Gd", "distance_Å": 5.09, "neighbours": 2, "spins": "parallel", "J_meV": 0.01}, {"pair": "Gd–Gd", "distance_Å": 5.4, "neighbours": 2, "spins": "parallel", "J_meV": -0.02}, {"pair": "Gd–Gd", "distance_Å": 6.12, "neighbours": 2, "spins": "opposed", "J_meV": 0.0}, {"pair": "Gd–Gd", "distance_Å": 6.44, "neighbours": 2, "spins": "opposed", "J_meV": -0.01}, {"pair": "Gd–Gd", "distance_Å": 6.57, "neighbours": 4, "spins": "parallel", "J_meV": 0.0}]}, "measured": ["The measured Weiss temperature is −2.77 K, fitted from 50 to 300 K, by magnetic susceptibility, on a polycrystal (Kelly et al., arXiv:2203.01658, 2022).", "A measured Weiss temperature is the intercept of a fit, and depends on the range that is fitted and on the crystal field as well as on the exchange.", "Measured: Curie-Weiss temperature -2.77 K (fitted from 50 to 300 K, by magnetic susceptibility, on a polycrystal)."], "structure": {"cell": {"a": 7.052, "b": 11.092, "c": 5.087, "beta": 130.34}, "sites": [["Gd", "4e", 0, 0.1317, 0.25], ["Ta", "4e", 0, 0.6006, 0.25], ["O", "8f", 0.1547, 0.2917, 0.6607], ["O", "8f", 0.2394, 0.4685, 0.2075]], "relaxed_in": "r²SCAN", "starting_structure": "a calculated one from the Materials Project"}, "ground_state": {"method": "r²SCAN", "program": "dft", "energy_above_hull_meV_per_atom": 0, "magnetic_order": "antiferromagnetic"}, "notes_on_the_results": {"notes": ["They are fitted to E = −Σ J e·e over pairs of unit vectors, so a positive J favours parallel spins. There are 7 couplings, out to 6.6 Å, which take in those of longer bonds. The fit misses the energies by 0.00 meV per spin, where those energies span 1.0 meV per spin.", "All of one atom's couplings add up to: Gd +0.98 meV. In such a sum each counts as positive where it favours this order. In the model, parallel spins lie 1.0 meV per spin above this order, with the structure held.", "In the model this order is stable against every small turn, so no spiral, canting or other order lies lower."]}, "run_times": {"this_property": ["r²SCAN single point, 7 runs (spin-polarised): from 34 s (12 atoms, 60 k-points) to 2.1 min (24 atoms, 32 k-points) on 4 vCPUs (Intel Xeon), summing to 9.2 min.", "r²SCAN single point, 9 runs (24 atoms, spin-polarised): from 10 s to 32 s (both of those: 32 k-points) on 16 vCPUs, summing to 3.0 min.", "UppASD, classical Heisenberg Monte Carlo temperature scan with the model's ground state and spin waves (2 spins and 16 couplings per cell, supercells of some thousands of spins): 26 s on 16 vCPUs (Intel Xeon).", "Together these used 92 vCPU-minutes."]}}